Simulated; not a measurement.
{"formula": "CeAuBr6", "space_group": "C2/m", "property": "band gap", "method": {"name": "HSE06, without phonons or spin–orbit coupling, but for the values that name the coupling", "program": "dft", "known_error": "We have no test on such magnets, and in our tests on 44 magnetic insulators of 3d metals HSE06 missed the measured gap by 0.7 eV on average."}, "notes": ["Whether the gap is direct is judged in the zone of the magnetic cell, which is twice as large as the crystal's primitive cell and folds its bands.", "That is with the moments along c, and is only an estimate, since a magnet's band edges may be other states in the two methods.", "The remaining notes are on the crystal's structure and ground state.", "r²SCAN leaves the 4f electron of trivalent Ce at the Fermi level, which can make an insulator a metal. A partly filled 4f shell has several states in r²SCAN, and a calculation can end in one that is up to 0.1 eV per atom above the lowest.", "r²SCAN+rVV10 can choose the wrong magnetic order, or give one to a crystal that really has none."], "caution": "The crystal's structure or ground state is in some doubt; see the notes after the results.", "structure": {"cell": {"a": 6.876, "b": 11.236, "c": 6.899, "beta": 99.72}, "sites": [["Ce", "2a", 0, 0, 0], ["Au", "2c", 0, 0, 0.5], ["Br", "4i", 0.3567, 0, 0.2379], ["Br", "8j", 0.1414, 0.1657, 0.7417]], "relaxed_in": "r²SCAN+rVV10", "starting_structure": "a calculated one from the Alexandria database"}, "values": {"band_gap_eV": 0.97, "gap_type": "indirect", "least_direct_gap_eV": 1.17, "band_gap_with_spin_orbit_eV": 0.96, "sizes_of_the_largest_moments_within_atomic_spheres_μB": {"Au": 0.36, "Br": 0.1}}, "ground_state": {"method": "r²SCAN+rVV10", "program": "dft", "energy_above_hull_meV_per_atom": 90, "band_gap_eV": 0.22, "band_gap_with_spin_orbit_eV": 0.22, "magnetic_order": "antiferromagnetic"}, "notes_on_the_results": {"notes": ["The gap with spin–orbit coupling is HSE06's, less the 0.01 eV that the coupling takes from the gap in r²SCAN+rVV10 on this structure.", "The coupling changes the ground state's gap by at most a third, and on average narrows its direct gaps by under a third of the least one, so the bands are taken not to be inverted by it.", "The remaining notes are on the crystal's structure and ground state.", "Its Ce comes out tetravalent, with no moment, which is doubtful in a compound without N, O, F or Cl: in our tests Ce was trivalent in all 30 such compounds that had a gap and a measured structure, though most of their formulas ask for that. So the real crystal, if it exists, may have moments on Ce, and then a narrower gap or none, whatever the method's usual error."]}, "run_times": {"this_property": ["HSE06 single point with band energies, 2 runs (16 atoms, 20 k-points, spin-polarised): 12 min (bands at 5 k-points) and 14 min (bands at 9 k-points) on 16 vCPUs (Intel Xeon).", "PBEsol+U single point, 3 runs (16 atoms, 6 k-points, spin-polarised): 27 s to 1.7 min each on 4 vCPUs (Intel Xeon), summing to 3.0 min.", "PBEsol+U search for the lowest filling of the orbitals (16 atoms, 6 k-points, spin-polarised, light settings): 6.0 min on 4 vCPUs (Intel Xeon).", "HSE06 single point with band energies, with its SCF unconverged, 2 runs (16 atoms, 20 k-points, bands at 9 k-points, spin-polarised): 3.0 to 4.7 min each on 32 vCPUs (Intel Xeon).", "Together these used 12 vCPU-hours."]}}